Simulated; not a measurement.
{"formula": "C12H18Br2", "space_group": "P2_1/c", "property": "refractive index and optical absorption", "method": {"name": "r²SCAN+rVV10 by independent particles, moved to HSE06's gap, without excitons, local fields, phonons or spin–orbit coupling", "program": "dft", "known_error": "In our tests on three crystals of molecules or rare-gas atoms the refractive index was 6 to 9% too high, partly because their relaxed cells are denser than the measured ones."}, "notes": ["Local fields, which are strong in a molecule or a molecular ion, would lower the index most along its bonds, and can halve the birefringence.", "The onsets rest on HSE06's gap, which is too narrow in such crystals, and leave out excitons, which lower a real edge and so take back much of that error, or reverse it. In our two tests, that gap lay 0.3 and 0.4 eV above the measured edge of absorption.", "Coordinates of k are in the reciprocal axes of the conventional cell.", "The remaining notes are on the crystal's structure and ground state.", "In a crystal of molecules, the gap in r²SCAN+rVV10 was typically 35 to 45% narrower than by G₀W₀ in our tests."], "structure": {"cell": {"a": 6.194, "b": 13.295, "c": 7.626, "beta": 113.37}, "sites": [["C", "4e", 0.0576, 0.1113, 0.0326], ["C", "4e", 0.1132, 0.5626, 0.3942], ["C", "4e", 0.1217, 0.601, 0.2103], ["C", "4e", 0.1706, 0.0486, 0.9257], ["C", "4e", 0.201, 0.6332, 0.5613], ["C", "4e", 0.2147, 0.1962, 0.1435], ["H", "4e", -0.0318, 0.5743, 0.0877], ["H", "4e", 0.1241, 0.6829, 0.2048], ["H", "4e", 0.1206, 0.252, 0.1912], ["H", "4e", 0.1273, 0.0829, 0.7852], ["H", "4e", 0.2656, 0.7065, 0.5425], ["H", "4e", 0.2788, 0.573, 0.1945], ["H", "4e", 0.2898, 0.2352, 0.0547], ["H", "4e", 0.3616, 0.0561, 1.0013], ["H", "4e", 0.3605, 0.1671, 0.2693], ["Br", "4e", 0.3832, 0.5868, 0.8187]], "relaxed_in": "r²SCAN+rVV10", "starting_structure": "a measured one from the Crystallography Open Database"}, "values": {"refractive_index_at_long_wavelengths": 1.7, "electronic_permittivity": 2.88, "refractive_index_at_589_nm": 1.72, "refractive_index_at_589_nm_by_polarisation": {"along b": 1.67, "at 16° from a": 1.68, "at 40° from c": 1.8}, "birefringence_at_long_wavelengths": 0.12, "birefringence_at_589_nm": 0.13, "abbe_number": 51, "onset_of_direct_absorption_at_1_per_μm_eV": 5.71, "onset_above_band_gap_eV": 0.04, "onset_of_direct_absorption_at_10_per_μm_eV": 6.14, "direct_absorption_at_589_nm_per_μm": 0, "efficiency_of_an_ideal_solar_cell_0.5_μm_thick_by_direct_absorption_percent": 0.0}, "ground_state": {"method": "r²SCAN+rVV10", "program": "dft", "energy_above_hull_meV_per_atom": 120, "magnetic_order": "none"}, "notes_on_the_results": {"notes": ["Every transition is moved up by 1.00 eV, which makes the least direct gap 5.67 eV, as in HSE06. That is also its band gap.", "The transition across r²SCAN+rVV10's least direct gap, at a point near k = (0.01, 0, 0.44), is weak: its Kane energy 2|p|²/m is 0.23 eV, as a mean over polarisations. The first transition at that point whose mean Kane energy is 1 eV or more lies 1.17 eV higher.", "Some polarisation reaches 1 per μm at 5.68 eV, and at 6.05 eV all of them do, a spread of 0.38 eV. The first polarisation lies at 37° from a and the last at 29° from a, 66° apart.", "Up to 13 eV, the mean ε₂, smoothed by 0.1 eV, has peaks of 0.57 at 6.2 eV, 1.3 at 7.0 eV, 3.7 at 8.9 eV and 3.6 at 10.2 eV.", "The remaining notes are on the crystal's structure and ground state.", "Its volume ends 7% smaller than in the measured structure from which it began. The calculation leaves out thermal and zero-point expansion."]}, "run_times": {"this_property": ["HSE06 single point with band energies (64 atoms, 12 k-points, bands at 9 k-points): 23 s on 16 vCPUs (AMD EPYC).", "r²SCAN+rVV10 single point with independent-particle optics (64 atoms, 40 k-points, 226 bands, k·p interpolation between the k-points): 46 s on 16 vCPUs (AMD EPYC).", "r²SCAN+rVV10 single point with independent-particle optics (64 atoms, 40 k-points, 1 k-point for the optics, 100 empty bands): 25 s on 16 vCPUs (AMD EPYC).", "Together these used 25 vCPU-minutes."]}}